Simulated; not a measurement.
{"formula": "DyAl3", "space_group": "Pm-3m", "property": "Bader charges", "method": {"name": "r²SCAN, with Bader's analysis of the density", "program": "our DFT code", "known_error": "In our tests on ten compounds of lanthanides with 4f in the core, our DFT code's charge on the lanthanide was 0.03 to 0.08 e higher than VASP's, and no other element's differed by more."}, "notes": ["A Bader charge is not an oxidation state: in a salt it's usually smaller, and in an alloy it also counts how the atoms share the space.", "Our own script averages the atoms' charges, and gives any maximum of the density on a bond between two like atoms of a non-metal or metalloid to those atoms.", "Electrons between the atoms, as in an electride, count as an atom's unless the density has a maximum there.", "The remaining notes are on the crystal's structure and ground state.", "Dy is calculated as trivalent, with its 4f electrons held in the core, so their moment and levels are left out. Its PAW file is pslibrary's, regenerated with an added f projector that was set by agreement with VASP."], "caution": "The crystal's structure or ground state is in some doubt; see the notes after the results.", "values": {"mean_charges_e": {"Dy": 1.07, "Al": -0.36}, "mean_basin_volumes_Å3": {"Dy": 17.0, "Al": 19.6}}, "structure": {"cell": {"a": 4.232}, "sites": [["Dy", "1a", 0, 0, 0], ["Al", "3c", 0, 0.5, 0.5]], "relaxed_in": "r²SCAN", "starting_structure": "a calculated one from the Materials Project"}, "ground_state": {"method": "r²SCAN", "program": "our DFT code", "energy_above_hull_meV_per_atom": 16, "magnetic_order_without_4f_moments": "none"}, "notes_on_the_results": {"notes": ["The remaining notes are on the crystal's structure and ground state.", "The crystal lies 16 meV per atom above another structure of this formula, one from the Materials Project in space group P6_3/mmc."]}, "run_times": {"this_property": ["Our DFT code, r²SCAN single point with Bader charges (4 atoms, 2,916 k-points): 6 s on 4 vCPUs (AMD EPYC)."]}}